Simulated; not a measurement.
{"formula": "SmPdSb", "space_group": "P6_3/mmc", "property": "surface energy and work function", "of": {"face": "(1 1 -2 4)", "termination": "SmPdSb, with SmPdSb at 1.49 Å beneath it as cut"}, "method": {"name": "r²SCAN on a slab", "program": "our DFT code", "known_error": "In our r²SCAN tests, work functions were 0.2 eV too low on average and up to 0.7 (37 faces of 16 crystals), and five elements' mean surface energies within 21% of measurement; compounds' are untested."}, "notes": ["The surface stress is rough: in our test on one face of a metal, it went from 0.8 to 1.9 N/m with the mesh and the thickness.", "The cut breaks 12.6 Sm–Pd (3.29 Å), 12.6 Sm–Sb (3.29 Å) and 4.2 Pd–Sb (2.63 Å) bonds per nm², for the two new faces together.", "The slab is bare and stoichiometric. A learned potential (PET-OMat) chose its cut and starting positions, from which r²SCAN relaxed it, with its middle held. A reconstruction may have been missed, and no other thickness was tried.", "The values leave out spin–orbit coupling.", "The remaining notes are on the crystal's structure and ground state.", "A real form can lie above another if it is made at high pressure or temperature. DFT can also misrank two forms, as r²SCAN puts rutile above anatase, and hcp Co above bcc.", "Sm is calculated as trivalent, with its 4f electrons held in the core, so their moment and levels are left out. Its PAW file is pslibrary's, regenerated with an added f projector that was set by agreement with VASP.", "The ground state's values with spin–orbit coupling are our DFT code's without it, plus the changes that VASP finds in r²SCAN, since our DFT code can't add it with our PAW files that hold 4f electrons in the core."], "caution": "Some of these results are doubtful; see the notes after them.", "values": {"surface_energy_J_per_m2": 0.94, "work_function_eV": 3.65, "tensile_surface_stress_averaged_over_directions_N_per_m": 1.0, "outer_atoms_move_out_from_slab_middle_A": {"Sb": 0.19, "Sm": -0.18, "Pd": -0.92}}, "structure": {"cell": {"a": 4.563, "c": 7.886}, "sites": [["Sm", "2a", 0, 0, 0], ["Pd", "2c", "1/3", "2/3", 0.25], ["Sb", "2d", "1/3", "2/3", 0.75]], "relaxed_in": "r²SCAN", "starting_structure": "a calculated one from the Materials Project", "slab": {"atoms": 42, "thickness_A": 10.4, "surface_cell": {"a": 7.9, "b": 12.06, "gamma": 90.0}}}, "ground_state": {"method": "r²SCAN", "program": "our DFT code", "energy_above_hull_meV_per_atom": 73, "magnetic_order_without_4f_moments": "none"}, "notes_on_the_results": {"notes": ["Relaxing forms new Pd–Sb bonds of 2.82 Å in place of severed ones.", "It moves Pd atoms by up to 1.1 Å, so the values are of a face that has rearranged, and may no longer end as it was cut.", "Relaxed in a learned potential, the crystal itself gains a little by distorting, which may have lowered this surface energy by up to 0.06 J/m².", "The slab has a gap of 0.11 eV, at whose middle the Fermi level is taken.", "The remaining notes are on the crystal's structure and ground state.", "The crystal lies 73 meV per atom above another structure of this formula, one built by analogy with a form of YPdSb, in space group F-43m."]}, "run_times": {"this_property": ["The learned potential PET-OMat, first guess at the structure, which DFT may not use (6 atoms): 8 s on 4 vCPUs (AMD EPYC).", "The learned potential PET-OMat, screening and relaxations of candidate slabs, 4 runs (at most 112 atoms): from 40 s (1 face) to 6.1 min (13 faces) on 16 vCPUs, summing to 8.9 min.", "Our DFT code, r²SCAN relaxation in a fixed cell, 3 runs (cell with vacuum): from 36 s (24 atoms, 40 k-points, 6 steps) to 67 s (42 atoms, 15 k-points, 5 steps) on 16 vCPUs (AMD EPYC), summing to 2.5 min.", "Our DFT code, r²SCAN single point, 5 runs: from 17 s (12 atoms, 756 k-points) to 65 s (42 atoms, 35 k-points, cell with vacuum) on 16 vCPUs (AMD EPYC), summing to 3.2 min.", "Our DFT code, r²SCAN single point (6 atoms, 1,428 k-points): 31 s on 4 vCPUs (AMD EPYC).", "Our DFT code, r²SCAN single point with band energies (42 atoms, 35 k-points, bands at 14 k-points, cell with vacuum): 61 s on 16 vCPUs (AMD EPYC).", "Together these used 4.2 vCPU-hours.", "These runs were for 3 cuts of its faces together."]}}